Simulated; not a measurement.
{"formula": "YNi3ZnB", "space_group": "P6/mmm", "property": "electric field gradients and quadrupole couplings", "method": {"name": "r²SCAN", "program": "dft", "known_error": "In our tests on 74 crystals, 83 quadrupole couplings of various elements lay typically 10% from the measured ones, and within 25% four times in five, though small ones can be far off."}, "notes": ["The gradients are for atoms at rest. Vzz is the tensor's principal value of largest size. A coupling is the size of eQVzz/h, for the isotope's tabulated quadrupole moment Q (Stone, IAEA, INDC(NDS)-0833, 2021). A site's number counts its element's sites in the structure's order."], "caution": "Some of these results are doubtful; see the notes after them.", "structure": {"cell": {"a": 5.1, "c": 6.774}, "sites": [["Y", "1a", 0, 0, 0], ["Y", "1b", 0, 0, 0.5], ["Ni", "6i", 0.5, 0, 0.2979], ["Zn", "2c", "1/3", "2/3", 0], ["B", "2d", "1/3", "2/3", 0.5]], "relaxed_in": "r²SCAN", "starting_structure": "a calculated one, made by putting other elements into a structure from the Materials Project or the Crystallography Open Database and relaxing it with the learned potential PET-OMat"}, "values": {"sites": {"Y1": {"Vzz_1e21_V_per_m2": 4.3, "asymmetry": 0.0}, "Y2": {"Vzz_1e21_V_per_m2": 9.54, "asymmetry": 0.0}, "Ni": {"Vzz_1e21_V_per_m2": null}, "Zn": {"Vzz_1e21_V_per_m2": -5.36, "asymmetry": 0.0, "isotope": "67Zn", "quadrupole_coupling_size_MHz": 15.8, "highest_NQR_line_MHz": 4.74}, "B": {"Vzz_1e21_V_per_m2": -0.23, "asymmetry": 0.0, "Vzz_axis": "along c", "isotope": "11B", "quadrupole_coupling_size_MHz": 0.23, "highest_NQR_line_MHz": 0.115}}}, "ground_state": {"method": "r²SCAN", "program": "dft", "energy_above_hull_meV_per_atom": 0, "magnetic_order": "none"}, "notes_on_the_results": {"notes": ["In 10²¹ V/m², Vzz comes out as +0.91 (asymmetry 0.61) at Ni. That isn't given as a value, since it changes much with the k-points.", "By Löwdin's projections, B's p orbital along the axis of Vzz holds 1.00 electrons, and the two across it 0.96 each on average. These counts move charge from anions to cations, so they compare only between sites with like neighbours, and to about 0.03 electron. In our tests an imbalance of under 0.2 electron followed the gradient poorly.", "At Y1, Y2 and Zn, a coarser mesh of k-points may change the gradient by up to a quarter, or by 0.04 × 10²¹ V/m² where it is small."]}, "run_times": {"this_property": ["r²SCAN single point with electric field gradients (12 atoms, 1,690 k-points): 14 s on 16 vCPUs (AMD EPYC).", "r²SCAN single point with electric field gradients (12 atoms, 800 k-points): 24 s on 4 vCPUs (AMD EPYC).", "r²SCAN single point (12 atoms, 800 k-points): 25 s on 4 vCPUs (AMD EPYC).", "Together these used 7.0 vCPU-minutes."]}}